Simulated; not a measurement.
{"formula": "C11H10Cl2N2O4", "space_group": "P-1", "property": "electric field gradients and quadrupole couplings", "method": {"name": "r²SCAN+rVV10", "program": "dft", "known_error": "In our tests on 74 crystals, 83 quadrupole couplings of various elements lay typically 10% from the measured ones, and within 25% four times in five, though small ones can be far off."}, "notes": ["The gradients are for atoms at rest. Vzz is the tensor's principal value of largest size. A coupling is the size of eQVzz/h, for the isotope's tabulated quadrupole moment Q (Stone, IAEA, INDC(NDS)-0833, 2021). A site's number counts its element's sites in the structure's order.", "Our tests had no ²H, and no ¹⁴N in a molecule. Where water or a CH₃, NH₃ or NH₄ group turns, a measured coupling is an average, and can be far smaller.", "The remaining notes are on the crystal's structure and ground state.", "In a crystal of molecules, the gap in r²SCAN+rVV10 was typically 35 to 45% narrower than by G₀W₀ in our tests."], "caution": "Some of these results are doubtful; see the notes after them.", "structure": {"cell": {"a": 7.003, "b": 8.488, "c": 11.25, "alpha": 98.74, "beta": 104.86, "gamma": 104.88}, "sites": [["C", "2i", 0.0146, 0.1695, 0.4074], ["C", "2i", 0.0192, 0.304, 0.3349], ["C", "2i", 0.1393, 0.3231, 0.9317], ["C", "2i", 0.1584, 0.6156, 0.354], ["C", "2i", 0.1791, 0.4698, 0.411], ["C", "2i", 0.1807, 0.1855, 0.9749], ["C", "2i", 0.239, 0.4857, 0.0063], ["C", "2i", 0.2977, 0.7828, 0.4244], ["C", "2i", 0.3246, 0.2137, 0.0922], ["C", "2i", 0.3806, 0.5066, 0.1233], ["C", "2i", 0.4268, 0.3735, 0.1696], ["H", "2i", 0.0447, 0.261, 0.2452], ["H", "2i", 0.103, 0.0632, 0.6043], ["H", "2i", 0.0844, 0.8294, 0.2354], ["H", "2i", 0.1087, 0.0603, 0.915], ["H", "2i", 0.1381, 0.6853, 0.6922], ["H", "2i", 0.1691, 0.4942, 0.5072], ["H", "2i", 0.2084, 0.5919, 0.9723], ["H", "2i", 0.3358, 0.4602, 0.4229], ["H", "2i", 0.4605, 0.6061, 0.739], ["H", "2i", 0.4671, 0.098, 0.4344], ["O", "2i", 0.1044, 0.9803, 0.6603], ["O", "2i", 0.1098, 0.1983, 0.5205], ["O", "2i", 0.2902, 0.9127, 0.3878], ["O", "2i", 0.4338, 0.7853, 0.531], ["N", "2i", -0.0001, 0.709, 0.1877], ["N", "2i", 0.0232, 0.586, 0.243], ["Cl", "2i", 0.3848, 0.044, 0.1424], ["Cl", "2i", 0.4885, 0.2926, 0.7851]], "relaxed_in": "r²SCAN+rVV10", "starting_structure": "a measured one from the Crystallography Open Database"}, "values": {"sites": {"C1": {"Vzz_1e21_V_per_m2": 4.11, "asymmetry": 0.8}, "C2": {"Vzz_1e21_V_per_m2": 0.8, "asymmetry": 0.38}, "C3": {"Vzz_1e21_V_per_m2": -2.79, "asymmetry": 0.35}, "C4": {"Vzz_1e21_V_per_m2": -0.95, "asymmetry": 0.05}, "C5": {"Vzz_1e21_V_per_m2": 0.88, "asymmetry": 0.5}, "C6": {"Vzz_1e21_V_per_m2": 1.5, "asymmetry": 0.14}, "C7": {"Vzz_1e21_V_per_m2": 1.59, "asymmetry": 0.4}, "C8": {"Vzz_1e21_V_per_m2": 3.24, "asymmetry": 0.96}, "C9": {"Vzz_1e21_V_per_m2": -3.46, "asymmetry": 0.57}, "C10": {"Vzz_1e21_V_per_m2": -3.48, "asymmetry": 0.56}, "C11": {"Vzz_1e21_V_per_m2": 1.41, "asymmetry": 0.25}, "H1": {"Vzz_1e21_V_per_m2": 2.73, "asymmetry": 0.04, "isotope": "2H", "quadrupole_coupling_size_MHz": 0.189, "highest_NQR_line_MHz": 0.144}, "H2": {"Vzz_1e21_V_per_m2": 2.29, "asymmetry": 0.16, "isotope": "2H", "quadrupole_coupling_size_MHz": 0.158, "highest_NQR_line_MHz": 0.125}, "H3": {"Vzz_1e21_V_per_m2": 3.08, "asymmetry": 0.2, "isotope": "2H", "quadrupole_coupling_size_MHz": 0.213, "highest_NQR_line_MHz": 0.17}, "H4": {"Vzz_1e21_V_per_m2": 2.89, "asymmetry": 0.1, "isotope": "2H", "quadrupole_coupling_size_MHz": 0.2, "highest_NQR_line_MHz": 0.155}, "H5": {"Vzz_1e21_V_per_m2": 2.72, "asymmetry": 0.03, "isotope": "2H", "quadrupole_coupling_size_MHz": 0.188, "highest_NQR_line_MHz": 0.142}, "H6": {"Vzz_1e21_V_per_m2": 2.73, "asymmetry": 0.03, "isotope": "2H", "quadrupole_coupling_size_MHz": 0.189, "highest_NQR_line_MHz": 0.143}, "H7": {"Vzz_1e21_V_per_m2": 2.91, "asymmetry": 0.07, "isotope": "2H", "quadrupole_coupling_size_MHz": 0.201, "highest_NQR_line_MHz": 0.154}, "H8": {"Vzz_1e21_V_per_m2": 2.7, "asymmetry": 0.03, "isotope": "2H", "quadrupole_coupling_size_MHz": 0.186, "highest_NQR_line_MHz": 0.141}, "H9": {"Vzz_1e21_V_per_m2": 2.92, "asymmetry": 0.08, "isotope": "2H", "quadrupole_coupling_size_MHz": 0.202, "highest_NQR_line_MHz": 0.155}, "H10": {"Vzz_1e21_V_per_m2": 2.62, "asymmetry": 0.15, "isotope": "2H", "quadrupole_coupling_size_MHz": 0.181, "highest_NQR_line_MHz": 0.143}, "O1": {"Vzz_1e21_V_per_m2": 12.2, "asymmetry": 0.18, "isotope": "17O", "quadrupole_coupling_size_MHz": 7.56, "highest_NQR_line_MHz": 2.25}, "O2": {"Vzz_1e21_V_per_m2": -13.6, "asymmetry": 0.25, "isotope": "17O", "quadrupole_coupling_size_MHz": 8.43, "highest_NQR_line_MHz": 2.5}, "O3": {"Vzz_1e21_V_per_m2": -12.8, "asymmetry": 0.52, "isotope": "17O", "quadrupole_coupling_size_MHz": 7.9, "highest_NQR_line_MHz": 2.26}, "O4": {"Vzz_1e21_V_per_m2": 12.5, "asymmetry": 0.3, "isotope": "17O", "quadrupole_coupling_size_MHz": 7.76, "highest_NQR_line_MHz": 2.29}, "N1": {"Vzz_1e21_V_per_m2": -8.11, "asymmetry": 0.67, "isotope": "14N", "quadrupole_coupling_size_MHz": 4.01, "highest_NQR_line_MHz": 3.68}, "N2": {"Vzz_1e21_V_per_m2": -11.8, "asymmetry": 0.06, "isotope": "14N", "quadrupole_coupling_size_MHz": 5.85, "highest_NQR_line_MHz": 4.47}, "Cl1": {"Vzz_1e21_V_per_m2": 35.3, "asymmetry": 0.12, "Vzz_axis": "towards a neighbouring C", "isotope": "35Cl", "quadrupole_coupling_size_MHz": 69.8, "highest_NQR_line_MHz": 35.0}, "Cl2": {"Vzz_1e21_V_per_m2": 35.5, "asymmetry": 0.12, "Vzz_axis": "towards a neighbouring C", "isotope": "35Cl", "quadrupole_coupling_size_MHz": 70.1, "highest_NQR_line_MHz": 35.1}}}, "ground_state": {"method": "r²SCAN+rVV10", "program": "dft", "energy_above_hull_meV_per_atom": 280, "magnetic_order": "none"}, "notes_on_the_results": {"notes": ["By Löwdin's projections, Cl1's p orbital along the axis of Vzz holds 1.26 electrons, and the two across it 1.94 each on average; Cl2's p orbital along the axis of Vzz holds 1.27 electrons, and the two across it 1.93 each on average. These counts move charge from anions to cations, so they compare only between sites with like neighbours, and to about 0.03 electron. In our tests such counts followed large changes of a gradient, but not always those of about 10%.", "Where the asymmetry is near 1, Vzz's sign and axis say little.", "The remaining notes are on the crystal's structure and ground state.", "Its volume ends 8% smaller than in the measured structure from which it began. The calculation leaves out thermal and zero-point expansion."]}, "run_times": {"this_property": ["r²SCAN+rVV10 single point with electric field gradients (58 atoms, 72 k-points): 28 s on 16 vCPUs (AMD EPYC).", "r²SCAN+rVV10 single point (58 atoms, 72 k-points): 75 s on 16 vCPUs (Intel Xeon).", "Together these used 27 vCPU-minutes."]}}